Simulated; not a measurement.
{"formula": "KLiReF6", "space_group": "P-31c", "property": "effective masses", "method": {"name": "r²SCAN without spin–orbit coupling or phonons, as the bare bands' conductivity masses, averaged over each edge's carriers at 300 K", "program": "The DFT code and BoltzTraP2 26.3.1"}, "notes": ["A carrier's mass is the harmonic mean over directions.", "The distance to the next band is the least at one k-point, among the states within 0.1 eV of the edge.", "A density-of-states mass is that of one band with both spins which would hold as many carriers.", "Spin–orbit coupling on its heavy atoms can change the masses markedly.", "The moments are held in their order, which a real crystal may have lost at 300 K. Another order, even of nearly the same energy, can halve or double a heavy mass.", "Values are capped at 50 mₑ. A heavier mass is only rough, and the interpolation's noise can make it far too light.", "The remaining notes are on the crystal's structure and ground state.", "With spin–orbit coupling a gap in r²SCAN is usually too narrow, so it needn't be nearer the real one than the gap without.", "The magnetic orders were compared without spin–orbit coupling, which is strong on Re, and can change which is lowest.", "r²SCAN can choose the wrong magnetic order, or give one to a crystal that really has none."], "caution": "Some of these results are doubtful; see the notes after them.", "values": {"electron_mass_mₑ": "over 50", "electron_masses_by_direction_mₑ": {"in the ab plane": "over 50", "along c": "over 50"}, "electron_density_of_states_mass_mₑ": 32, "effective_density_of_conduction_states_at_300_K_per_cm3": 4.6e+21, "conduction_bottom_at": "Γ", "distance_to_the_next_conduction_band_of_its_spin_eV": 0.0, "distance_to_the_conduction_bottom_of_the_other_spin_eV": 1.56, "hole_mass_mₑ": "over 50", "hole_masses_by_direction_mₑ": {"in the ab plane": "over 50", "along c": "over 50"}, "hole_density_of_states_mass_mₑ": 31, "effective_density_of_valence_states_at_300_K_per_cm3": 4.4e+21, "valence_top_at": "Γ", "distance_to_the_next_valence_band_of_its_spin_eV": 0.0, "distance_to_the_valence_top_of_the_other_spin_eV": "over 3"}, "structure": {"cell": {"a": 5.279, "c": 11.569}, "sites": [["K", "2b", 0, 0, 0], ["Li", "2c", "1/3", "2/3", 0.25], ["Re", "2d", "2/3", "1/3", 0.25], ["F", "12i", 0.0113, 0.3693, 0.6566]], "relaxed_in": "r²SCAN", "starting_structure": "a calculated one from the Alexandria database"}, "ground_state": {"method": "r²SCAN", "program": "dft", "energy_above_hull_meV_per_atom": 20, "magnetic_order": "ferromagnetic", "kind_of_order_is_decided_in_this_method": false}, "notes_on_the_results": {"notes": ["Electrons, whose edge lies at Γ: 87 mₑ in the ab plane and 1500 along c, with a harmonic mean of 130. Their density-of-states mass, that of one band with both spins which would hold as many carriers as all their valleys do, is 32.1 mₑ. Two bands of one spin meet at the edge, to within 5 meV. The other spin's edge lies about 1.56 eV higher.", "Holes, whose edge lies at Γ: 73 mₑ in the ab plane and 160 along c, with a harmonic mean of 89. Their density-of-states mass, that of one band with both spins which would hold as many carriers as all their valleys do, is 31.3 mₑ. Two bands of one spin meet at the edge, to within 5 meV. The other spin's edge lies about 3.91 eV lower.", "The interpolation failed our checks on a uniform k-mesh of 256 points, so these masses are from one of 605, with any finer points near the band edges.", "The remaining notes are on the crystal's structure and ground state.", "The magnetic order is undecided, since the lowest states are too close to rank with confidence.", "Without a U, the gap in r²SCAN of a compound with moments on an open d shell can be several times too narrow."], "on_the_method": {"known_error": "We have no test on magnets or on bands as narrow as its electrons' and holes', whose masses depend strongly on the functional, and whose real carriers often hop as small polarons."}}, "run_times": {"this_property": ["r²SCAN single point with band energies, 8 runs (18 atoms, 196 k-points, spin-polarised): from 10 s (bands at 39 k-points) to 47 s (bands at 320 k-points) on 16 vCPUs, summing to 3.7 min.", "BoltzTraP2, band interpolation and Boltzmann transport, 2 runs (18 atoms, 12 bands): 4 s (79 irreducible k-points) and 5 s (35 irreducible k-points) on 4 vCPUs (AMD EPYC).", "Together these used 60 vCPU-minutes."]}}